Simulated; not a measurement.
{"formula": "Zr2ZnAl3", "space_group": "P6_3/mmc", "property": "plasma frequency and Fermi velocity", "method": {"name": "r²SCAN", "program": "The DFT code and BoltzTraP2 26.3.1", "known_error": "In our tests on 28 metals, its plasma frequencies missed the measured ones by 13% in the median and were mostly too high, most of all in the magnets Fe and FeSn, at 1.7 and 2.6 times the measured."}, "notes": ["BoltzTraP2 interpolated the bands from 1368 irreducible k-points. The sums over the Fermi surface are at 300 K, without spin–orbit coupling. The plasma frequency is Drude's, unscreened. All electrons are taken to have one mean free path λ, which isn't calculated. Correlations that make electrons heavier are left out.", "These are the figures of the magnetic order that is given, and can change much with that order."], "caution": "The crystal's structure or ground state is in some doubt; see the notes after the results.", "structure": {"cell": {"a": 5.297, "c": 8.545}, "sites": [["Zr", "4f", "1/3", "2/3", 0.0682], ["Zn", "2a", 0, 0, 0], ["Al", "6h", 0.8296, 0.6592, 0.25]], "relaxed_in": "r²SCAN", "starting_structure": "a calculated one from the Alexandria database"}, "values": {"plasma_frequency_eV": 2.83, "rms_fermi_velocity_1e5_m_per_s": 3.17, "resistivity_times_mean_free_path_1e-16_ohm_m2": 22.3, "lowest_plasma_frequency_eV": 2.53, "highest_plasma_frequency_eV": 3.34, "resistivity_times_mean_free_path_along_best_axis_1e-16_ohm_m2": 17.2, "resistivity_times_mean_free_path_along_worst_axis_1e-16_ohm_m2": 26.2, "spin_polarisation_of_current_percent": -11}, "ground_state": {"method": "r²SCAN", "program": "dft", "energy_above_hull_meV_per_atom": 16, "magnetic_order": "ferromagnetic", "kind_of_order_is_decided_in_this_method": false}, "notes_on_the_results": {"notes": ["The plasma frequency is 2.53 eV in the ab plane and 3.34 along c, with a root mean square of 2.83.", "The resistivity times λ is 26.2 × 10⁻¹⁶ Ω m² in the ab plane and 17.2 along c, with a harmonic mean of 22.3.", "The mean plasma frequency is 1.89 eV for the majority spin and 2.10 eV for the minority spin, which add in squares. In these sums the two spins have 0.32 and 0.21 states per eV and atom, with root-mean-square velocities of 2.73 and 3.75 × 10⁵ m/s. With one relaxation time, the current's spin polarisation is 11%, in favour of the minority spin.", "The remaining notes are on the crystal's structure and ground state.", "The crystal lies 16 meV per atom above another structure of this formula, one from the Materials Project in space group R-3m.", "The magnetic order is undecided, since the lowest states are too close to rank with confidence. DFT often gives a metal weak moments that the real one lacks, so this one's may not be real."]}, "run_times": {"this_property": ["r²SCAN single point with band energies, 10 runs (12 atoms, 600 k-points, spin-polarised): from 18 s (bands at 48 k-points) to 45 s (bands at 684 k-points) on 16 vCPUs (AMD EPYC), summing to 4.6 min.", "BoltzTraP2, band interpolation and Boltzmann transport, 5 runs (12 atoms, 13 bands): from 5 s (48 irreducible k-points) to 26 s (1,368 irreducible k-points) on 4 vCPUs (AMD EPYC), summing to 49 s.", "Together these used 77 vCPU-minutes."]}}